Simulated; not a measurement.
{"material": "amorphous Hf₄₆La₂₃Ti₂₂Si₉ oxide", "family": "amorphous high-κ oxides", "design": {"base": "Hf", "second": "Ti", "second_percent": 22, "third": "Si", "third_percent": 9, "fourth": "La", "fourth_percent": 23, "nitrogen": 0}, "nominal_atomic_percent": {"Hf": 15.94, "La": 7.97, "O": 65.34, "Si": 3.12, "Ti": 7.63}, "method": "One cell of this glass, which learned potentials quenched from the melt and DFT then relaxed. One cell's values scatter about the glass's. Springs kept the hot anions from pairing. So fast a quench leaves more disorder than a real glass has, and the composition may really crystallise or unmix. VASP then calculated the cells in r²SCAN+rVV10 at one k-point, without spin. A cell counts as relaxed if no force is over 0.15 eV/Å. A learned potential proposes how the ions follow a strain or a field, and directions in which it slides are pinned. That can leave one cell's modulus a fifth too high. The moduli are Voigt's averages, an upper bound. Neighbours are counted within 1.32 times the cation's usual distance to its three nearest anions, and their means are over the cations. The mean bond length averages each kind of bond's median. The formation energy is from the elements' crystals and molecules, whose runs had their own cutoff and k-meshes, with no correction. The electrons' responses are plain r²SCAN's. The spectrum is of independent electrons on a finer mesh, with the empty bands raised by HSE06's shift. Tauc's line is fitted where α is 30,000 to 200,000 per cm, and no gap is given where it ends well below the cells' lowest transitions. The index is at 633 nm, from ε∞ in a finite field, with that spectrum's dispersion.", "check_against_measurements": {"summary": "Against measurements on dense films and bulk glasses of oxides and oxynitrides, this method's mean error, and its root-mean-square error in a change, were: density 1% low and 5% (45 cases); Young's modulus 18% low and 21% (29 cases); index 1% high and 3% (34 cases); dielectric constant κ 3% low and 37% (76 cases); Tauc gap 13% low and 23% (31 cases, and 1 with no value). Over amorphous materials of all sorts, they were 1% high and 2% for 50 bond lengths, and 1% high and 13% for 53 coordination numbers. No formation energy or thermal conductivity was compared.", "properties": {"density": {"bar": "met", "least_change_taken_as_resolved": "12%"}, "Young's modulus": {"bar": "missed, with an error in a change of 21% (23% among films), against a bar of 11% and 64% for predicting no change", "least_change_taken_as_resolved": "26%"}, "refractive index": {"bar": "missed, with an error in a change of 4.1% among films, against a bar of 3.5% and 19% for predicting no change", "least_change_taken_as_resolved": "7%"}, "dielectric constant κ": {"bar": "missed, with an error in a change of 37% (45% among films), against a bar of 15% and 90% for predicting no change", "least_change_taken_as_resolved": "57%"}, "Tauc gap": {"bar": "missed, with an error in a change of 23%, against a bar of 9% and 39% for predicting no change", "least_change_taken_as_resolved": "26%"}, "mean bond length": {"bar": "missed, with an error in a change of 2.7% among films, against a bar of 2% and 22% for predicting no change", "least_change_taken_as_resolved": "4%"}, "mean coordination number": {"bar": "missed, with an error in a change of 13% (15% among films), against a bar of 10% and 69% for predicting no change", "least_change_taken_as_resolved": "17%"}}}, "atoms_in_the_cell": {"Hf": 16, "La": 8, "O": 66, "Si": 3, "Ti": 8}, "density_g_per_cm3": 6.924, "youngs_modulus_gpa": 103.297, "mean_coordination": 6.286, "mean_bond_length_angstrom": 2.163, "formation_energy_ev_per_atom": -3.611, "static_dielectric_constant": 21.83, "refractive_index": 2.082, "tauc_gap_ev": 4.634, "bulk_modulus_gpa": 94.464, "shear_modulus_gpa": 39.194, "electronic_dielectric_constant": 4.19, "hse06_gap_between_levels_at_gamma_ev": 4.63, "failures": [], "structure_from_the_learned_potential": {"cubic_cell_side_angstrom": 10.971, "positions_angstrom": {"Hf": [[4.159, 0.489, 9.177], [6.109, 2.379, 6.45], [9.638, 3.888, 0.343], [3.94, 3.104, 10.877], [7.977, 10.249, 8.008], [7.416, 2.23, 9.438], [5.328, 8.282, 6.637], [8.83, 8.982, 5.159], [3.069, 3.215, 7.581], [5.122, 5.33, 5.126], [1.874, 8.982, 10.968], [1.499, 6.159, 1.427], [6.493, 7.578, 2.871], [1.592, 5.03, 5.306], [4.217, 4.964, 2.216], [4.424, 10.5, 1.326]], "La": [[9.143, 7.58, 0.251], [10.744, 1.144, 5.717], [0.471, 1.266, 9.849], [2.451, 6.799, 8.239], [9.68, 5.6, 3.491], [6.971, 2.701, 2.935], [3.156, 8.615, 3.933], [2.755, 1.974, 3.721]], "O": [[8.906, 6.952, 5.261], [1.541, 4.64, 7.683], [6.582, 3.813, 5.022], [9.946, 5.734, 8.349], [7.288, 9.265, 3.918], [5.996, 6.231, 6.776], [4.113, 0.19, 3.25], [9.994, 10.439, 8.712], [5.659, 10.122, 8.469], [6.117, 10.044, 0.205], [3.282, 6.73, 2.379], [4.026, 4.572, 9.02], [4.437, 1.562, 7.359], [9.06, 10.126, 1.354], [7.59, 8.628, 9.462], [5.427, 2.085, 9.882], [9.022, 10.678, 6.209], [3.121, 8.812, 6.681], [6.258, 7.247, 0.679], [0.574, 10.451, 0.277], [2.143, 3.036, 5.797], [2.457, 10.912, 8.212], [6.636, 5.945, 9.445], [0.387, 8.162, 1.406], [10.486, 4.801, 5.746], [4.706, 3.96, 6.651], [10.943, 2.314, 7.706], [2.175, 6.996, 10.699], [0.85, 6.87, 6.353], [0.549, 0.538, 2.855], [8.022, 5.265, 0.458], [2.716, 2.288, 9.353], [0.677, 9.868, 6.752], [5.995, 5.544, 3.073], [2.282, 0.167, 5.42], [6.273, 1.207, 4.792], [4.498, 2.894, 1.956], [2.611, 4.465, 0.967], [3.588, 4.364, 4.017], [3.263, 6.047, 5.94], [5.149, 8.997, 2.588], [6.78, 3.654, 8.027], [6.429, 0.467, 2.184], [5.375, 4.694, 0.429], [8.415, 7.313, 2.378], [0.414, 3.895, 10.044], [7.748, 2.103, 0.596], [9.157, 1.554, 3.9], [0.61, 3.112, 3.691], [10.325, 9.305, 3.816], [10.547, 5.613, 1.021], [7.18, 8.916, 6.642], [4.782, 7.645, 8.581], [7.375, 1.237, 7.601], [2.685, 9.49, 1.78], [3.575, 1.053, 0.273], [0.827, 8.523, 9.059], [5.283, 7.376, 4.682], [9.088, 3.29, 9.442], [1.031, 5.909, 3.512], [9.674, 8.32, 7.3], [3.776, 9.608, 10.331], [10.561, 2.157, 0.856], [4.936, 9.82, 5.315], [9.123, 3.659, 2.368], [7.931, 0.314, 9.858]], "Si": [[2.295, 10.219, 6.743], [6.541, 5.748, 0.058], [10.808, 9.24, 8.002]], "Ti": [[5.663, 5.091, 8.182], [5.816, 8.719, 9.773], [10.395, 2.158, 2.75], [5.829, 10.596, 3.984], [10.774, 9.959, 2.144], [10.795, 4.054, 8.388], [10.11, 6.428, 6.662], [7.627, 0.18, 0.739]]}}, "structure_relaxed_by_dft": {"cubic_cell_side_angstrom": 10.96, "positions_angstrom": {"Hf": [[4.149, 0.483, 9.185], [6.097, 2.37, 6.458], [9.63, 3.892, 0.316], [3.93, 3.089, 10.874], [7.96, 10.237, 8.002], [7.405, 2.217, 9.437], [5.31, 8.265, 6.625], [8.804, 8.969, 5.16], [3.057, 3.19, 7.574], [5.127, 5.315, 5.119], [1.871, 8.975, 10.959], [1.51, 6.144, 1.426], [6.485, 7.566, 2.881], [1.619, 5.035, 5.297], [4.223, 4.954, 2.212], [4.412, 10.466, 1.333]], "La": [[9.143, 7.574, 0.267], [10.741, 1.108, 5.672], [0.455, 1.266, 9.821], [2.454, 6.792, 8.24], [9.701, 5.577, 3.493], [6.971, 2.693, 2.948], [3.139, 8.566, 3.94], [2.748, 1.97, 3.705]], "O": [[8.894, 6.941, 5.249], [1.559, 4.645, 7.645], [6.596, 3.808, 5.042], [9.937, 5.718, 8.339], [7.278, 9.26, 3.909], [5.977, 6.222, 6.776], [4.103, 0.193, 3.243], [9.982, 10.436, 8.709], [5.662, 10.119, 8.477], [6.108, 10.033, 0.202], [3.297, 6.726, 2.35], [4.015, 4.542, 9.011], [4.433, 1.556, 7.37], [9.059, 10.113, 1.349], [7.585, 8.612, 9.455], [5.418, 2.075, 9.873], [9.017, 10.659, 6.211], [3.119, 8.8, 6.677], [6.25, 7.227, 0.712], [0.59, 10.462, 0.301], [2.157, 3.029, 5.771], [2.45, 10.895, 8.208], [6.571, 5.985, 9.433], [0.381, 8.158, 1.404], [10.489, 4.794, 5.736], [4.687, 3.95, 6.632], [0.026, 2.311, 7.665], [2.171, 6.991, 10.689], [0.84, 6.875, 6.335], [0.553, 0.581, 2.881], [8.021, 5.249, 0.399], [2.711, 2.268, 9.355], [0.672, 9.843, 6.738], [5.993, 5.517, 3.083], [2.279, 0.168, 5.412], [6.225, 1.209, 4.799], [4.49, 2.891, 1.975], [2.605, 4.454, 0.971], [3.565, 4.386, 4.021], [3.278, 6.075, 5.933], [5.138, 8.984, 2.592], [6.769, 3.651, 8.039], [6.426, 0.457, 2.189], [5.375, 4.675, 0.432], [8.414, 7.285, 2.385], [0.423, 3.909, 10.015], [7.743, 2.099, 0.589], [9.144, 1.593, 3.897], [0.602, 3.187, 3.648], [10.31, 9.337, 3.824], [10.543, 5.605, 1.023], [7.163, 8.909, 6.635], [4.753, 7.657, 8.565], [7.367, 1.236, 7.594], [2.661, 9.477, 1.799], [3.581, 1.044, 0.282], [0.821, 8.522, 9.063], [5.296, 7.359, 4.675], [9.112, 3.236, 9.41], [1.058, 5.965, 3.52], [9.652, 8.308, 7.301], [3.769, 9.589, 10.333], [10.562, 2.171, 0.847], [4.92, 9.793, 5.303], [9.098, 3.665, 2.338], [7.92, 0.301, 9.854]], "Si": [[2.29, 10.205, 6.736], [6.528, 5.744, 0.054], [10.789, 9.231, 7.996]], "Ti": [[5.645, 5.076, 8.174], [5.811, 8.706, 9.76], [10.392, 2.194, 2.734], [5.809, 10.583, 3.981], [10.78, 9.969, 2.145], [10.798, 4.051, 8.354], [10.093, 6.417, 6.648], [7.618, 0.177, 0.744]]}}, "run_times": ["melt and quench on the learned potential PET-MAD-S 1.6 (with VASP's single points, to correct its pressure), 6 runs (98 to 101 atoms): 4,078 to 7,613 s each on 4 vCPUs (Intel Xeon).", "r²SCAN+rVV10 relaxation in VASP, 6 runs (98 to 101 atoms): 427 to 2,253 s each on 16 vCPUs (AMD EPYC, Intel Xeon).", "r²SCAN response to a field in VASP, 4 runs (98 to 101 atoms): 2,271 to 4,184 s each on 16 vCPUs (AMD EPYC).", "r²SCAN+rVV10 force constants in VASP, 4 runs (98 to 101 atoms): 829 to 1,190 s each on 16 vCPUs (AMD EPYC, Intel Xeon).", "r²SCAN+rVV10 elastic constants in VASP, 5 runs (98 to 101 atoms): 1,221 to 2,006 s each on 16 vCPUs (AMD EPYC).", "HSE06 levels in VASP, 4 runs (98 to 101 atoms): 252 to 451 s each on 16 vCPUs (AMD EPYC, Intel Xeon).", "r²SCAN optical spectrum in VASP, 4 runs (98 to 101 atoms): 776 to 1,208 s each on 16 vCPUs (AMD EPYC, Intel Xeon).", "r²SCAN response to a field in VASP (again, by damped steps, as the Born charges had missed their sum rule) (101 atoms): 4,180 s on 16 vCPUs (AMD EPYC).", "r²SCAN+rVV10 elastic constants in VASP, with no result: 1,713 s on 16 vCPUs (AMD EPYC)."]}